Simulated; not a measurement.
{"formula": "KEuGeSe4", "space_group": "P2_1/m", "property": "Mössbauer parameters", "of": {"nucleus": "151Eu"}, "method": {"name": "r²SCAN+rVV10", "program": "dft", "known_error": "In our tests its isomer shifts missed 26 measured ones by 1.3 mm/s on average, of a range of 14."}, "notes": ["The parameters are for atoms at rest. Velocities are for the γ ray of 21.54 keV. The coupling is eQVzz, for the ground level's tabulated quadrupole moment Q of +903 mb (Stone, IAEA, INDC(NDS)-0833, 2021).", "The isomer shift is against EuF₃, from the density at the nucleus by a straight line that is fitted to the measured shifts of 26 sites. It spreads the shifts of Eu(II) about half as widely again as they are measured. For Eu(III) it has held only in oxides and a fluoride. Beside Cl and Br, r²SCAN left that ion partly divalent, and its shift 4 mm/s too low. We haven't compared this nucleus's calculated couplings with measured ones.", "Spin–orbit coupling is left out, which can move the gradients at and beside Eu. In our tests it moved some heavy elements' by next to nothing, and Bi's in Bi₂Se₃ by over half.", "The gradients are those of the magnetic state, whose order, uneven filling of the orbitals or slight distortion can give a site a gradient or an asymmetry that the structure's symmetry forbids.", "In a metal, Eu that is really trivalent or of intermediate valence can come out too nearly divalent, with a shift that is several mm/s too low.", "The remaining notes are on the crystal's structure and ground state.", "r²SCAN can make the volume of a compound of divalent Eu 5% too small."], "caution": "The crystal's structure or ground state is in some doubt; see the notes after the results.", "structure": {"cell": {"a": 7.125, "b": 6.376, "c": 9.065, "beta": 107.09}, "sites": [["K", "2e", 0.238, 0.25, 0.4401], ["Eu", "2e", 0.2556, 0.25, 0.9423], ["Ge", "2e", 0.7343, 0.25, 0.8153], ["Se", "2e", 0.9085, 0.25, 0.078], ["Se", "2e", 0.9213, 0.25, 0.646], ["Se", "4f", 0.49, 0.5152, 0.7683]], "relaxed_in": "r²SCAN+rVV10", "starting_structure": "a guess, made by putting other elements into another crystal's structure, and relaxing or resizing it with learned potentials"}, "values": {"sites": {"Eu": {"isomer_shift_mm_per_s": -8.1, "quadrupole_coupling_mm_per_s": 10.53, "Vzz_1e21_V_per_m2": 8.38, "asymmetry": 0.44, "Vzz_axis": "along b"}}}, "ground_state": {"method": "r²SCAN+rVV10", "program": "dft", "energy_above_hull_meV_per_atom": 13, "magnetic_order": "antiferromagnetic", "kind_of_order_is_decided_in_this_method": false}, "notes_on_the_results": {"notes": ["No hyperfine field is given, since in our tests at Eu and Gd its contact part was 3 to 8 times the whole measured field.", "The remaining notes are on the crystal's structure and ground state.", "The crystal's relaxation began in space group P2_1 with 14 atoms in the primitive cell, and ended within 0.03 Å of the higher symmetry of space group P2_1/m.", "The magnetic order is undecided, since the lowest states are too close to rank with confidence.", "r²SCAN puts europium's filled 4f states too high, which often closes a gap. In that functional the crystal's electrons nearly fill whole bands, so the real one may well be a semiconductor.", "r²SCAN+rVV10 can choose the wrong magnetic order in a metal."]}, "run_times": {"this_property": ["r²SCAN+rVV10 single point with electric field gradients, 2 runs (28 atoms, spin-polarised): 4.2 min (140 k-points) and 4.7 min (80 k-points) on 16 vCPUs."]}}